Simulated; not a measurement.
{"formula": "Fe4O5F3", "space_group": "P-1", "property": "relaxed structure and formation energy", "method": {"name": "r²SCAN+U (U = 2.5 eV on Fe)", "program": "dft", "known_error": "On oxides and halides with a U in our tests, it missed measured formation enthalpies by 0.03 eV per atom and volumes by 1% on average. Its competing phases and elements may have used any of our builds. Put on one zero, their energies agreed within 0.13 meV per atom in nine of ten, but about one magnetic run in fifty ended in another state."}, "notes": ["A learned potential took the relaxation's first steps, and DFT finished it. No distortion of lower symmetry was looked for, except any that an order of spins or orbitals brings, so the crystal may be unstable against one.", "The hull is built from a list of measured and predicted phases of these elements, in the same method. Most of those were relaxed by a learned potential and then loosely by DFT, which in a few left the potential's cell as it was.", "The energies of the metals with a U, and of O₂, F₂ and Cl₂, each have a shift that is fitted to measured formation enthalpies.", "In our tests on fluorides of Cr and Co, the method favoured the metal's higher valence by about 0.2 eV per metal atom, which bears on the energy above the hull.", "A label such as Fe1 counts that element's sites, in the structure's order.", "The formation energy is relative to Fe's fitted energy, O₂'s fitted energy and F₂'s fitted energy.", "In our tests on oxides, the gap in r²SCAN with a U missed measured ones by 0.5 eV on average, and was about as often too wide as too narrow.", "r²SCAN+U can choose the wrong magnetic order, or give one to a crystal that really has none."], "caution": "Some of these results are doubtful; see the notes after them.", "values": {"formation_energy_eV_per_atom": -1.86, "energy_above_hull_meV_per_atom": 83, "band_gap_eV": 0.24, "gap_is_direct": false, "least_direct_gap_eV": 0.47, "density_g_per_cm3": 4.66, "volume_Å3_per_atom": 10.71, "magnetic_order": "ferrimagnetic", "kind_of_order_is_decided_in_this_method": true, "net_moment_μB_per_formula_unit": 4.0, "dimensions_of_bonding": 3, "is_polar": false, "nearest_neighbours_Å": {"Fe–O": 1.85, "Fe–F": 1.99}, "neighbours": {"Fe1": "4 O (2 at 1.88 and 2 at 1.93 Å) and 2 F at 2.06 Å [FeO₄F₂ octahedron, angles 81 to 99°]", "Fe2": "2 F at 2.00 Å and 4 O (2 at 2.01 and 2 at 2.02 Å) [FeF₂O₄ octahedron, angles 82 to 98°]", "Fe3": "4 O (2 at 1.96 and 2 at 2.00 Å) and 2 F at 1.99 Å [FeO₄F₂ octahedron, angles 82 to 98°]", "Fe4": "4 O (2 at 1.85 and 2 at 1.86 Å) and 2 F at 2.07 Å [FeO₄F₂ octahedron, angles 84 to 96°]", "Fe5": "4 O at 1.86 to 2.02 Å and 2 F at 2.09 and 2.17 Å [FeO₄F₂ octahedron, uneven bonds, angles 77 to 107°]", "Fe6": "3 O (1 at 1.87, 1 at 1.89 and 1 at 1.91 Å) and 3 F (1 at 2.04, 1 at 2.11 and 1 at 2.14 Å) [FeO₃F₃ octahedron, uneven bonds, angles 78 to 111°]", "O1 and O5": "3 Fe at 1.86 to 1.96 Å", "O2": "3 Fe (1 at 1.88 and 2 at 2.02 Å)", "O3 and O4": "3 Fe at 1.85 to 2.01 Å", "F1 and F2": "3 Fe at 1.99 to 2.11 Å", "F3": "3 Fe (1 at 2.00, 1 at 2.14 and 1 at 2.17 Å)"}, "shortest_distances_of_other_pairs_Å": {"Fe–Fe": 2.9}, "lowest_mixture_of_other_formulas": [{"formula": "Fe2O3", "space_group": "R-3c", "share_of_atoms": 0.625, "formation_energy_eV_per_atom": -1.703, "structure_is_from": "the Materials Project"}, {"formula": "FeF3", "space_group": "R-3c", "share_of_atoms": 0.333, "formation_energy_eV_per_atom": -2.638, "structure_is_from": "the Materials Project"}, {"formula": "O2", "share_of_atoms": 0.042}], "energy_above_that_mixture_meV_per_atom": 83}, "structure": {"cell": {"a": 4.626, "b": 5.495, "c": 10.158, "alpha": 95.54, "beta": 90.14, "gamma": 91.53}, "sites": [["Fe", "1a", 0, 0, 0], ["Fe", "1e", 0.5, 0.5, 0], ["Fe", "1f", 0.5, 0, 0.5], ["Fe", "1g", 0, 0.5, 0.5], ["Fe", "2i", 0.0271, 0.2538, 0.7394], ["Fe", "2i", 0.4349, 0.772, 0.7546], ["O", "2i", 0.1899, 0.532, 0.6627], ["O", "2i", 0.1884, 0.261, 0.925], ["O", "2i", 0.1954, 0.755, 0.43], ["O", "2i", 0.2872, 0.7751, 0.9303], ["O", "2i", 0.3045, 0.0369, 0.6712], ["F", "2i", 0.2077, 0.0267, 0.1809], ["F", "2i", 0.3003, 0.2611, 0.415], ["F", "2i", 0.3156, 0.5161, 0.1788]], "relaxed_in": "r²SCAN+U (U = 2.5 eV on Fe)", "before_relaxation": {"source": "a calculated one from the Materials Project", "space_group": "P-1", "cell": {"a": 4.705, "b": 5.61, "c": 10.296, "alpha": 96.26, "beta": 90.54, "gamma": 91.8}, "sites": [["Fe", "1a", 0, 0, 0], ["Fe", "1e", 0.5, 0.5, 0], ["Fe", "1f", 0.5, 0, 0.5], ["Fe", "1g", 0, 0.5, 0.5], ["Fe", "2i", 0.0274, 0.2482, 0.7404], ["Fe", "2i", 0.4443, 0.7617, 0.7562], ["O", "2i", 0.1874, 0.5236, 0.6678], ["O", "2i", 0.1939, 0.2635, 0.9187], ["O", "2i", 0.1962, 0.7733, 0.4283], ["O", "2i", 0.2973, 0.771, 0.9297], ["O", "2i", 0.3119, 0.023, 0.6663], ["F", "2i", 0.2028, 0.0278, 0.1819], ["F", "2i", 0.3082, 0.2751, 0.418], ["F", "2i", 0.3084, 0.5142, 0.178]]}}, "notes_on_the_results": {"notes": ["Through their 4 O and 2 F, Fe1 to Fe5 each share edges with 2 Fe, and corners with 8 Fe (Fe–O/F–Fe 123 to 138°). Through its 3 O and 3 F, Fe6 shares edges with 2 Fe, and corners with 8 Fe (Fe–O/F–Fe 123 to 138°).", "Another structure of this formula, one from the Materials Project in space group Amm2, lies 18 meV per atom below the crystal. That structure has a formation energy of −1.878 eV per atom and 10.9 Å³ per atom, and is listed with 12 atoms in its primitive cell. On its own mesh of k-points, that structure's gap is 0.5 eV in r²SCAN+U (a full calculation may find another magnetic order, and a gap that differs by about 1 eV).", "Occupations of the d shells' natural orbitals, out of 1 for each spin, with U = 2.5 eV on Fe: Fe1, majority 1.00, 0.99 × 3, 0.78 and minority 0.35, 0.21, 0.20, 0.13, 0.09; Fe2, majority 1.00 × 2, 0.99 × 2, 0.97 and minority 0.27, 0.19, 0.13, 0.08, 0.06; Fe3, majority 1.00, 0.99 × 3, 0.98 and minority 0.29, 0.20, 0.12, 0.08, 0.07; Fe4, majority 0.99 × 4, 0.70 and minority 0.40, 0.22, 0.19, 0.16, 0.14. Other sites are left out.", "The electrons with a U may settle in several states, and this is the lowest that a search found in this cell.", "The band gap runs from the top of the valence bands at a point near k = (0.4, 0.16, −0.06) in the minority spin to the bottom of the conduction bands at the zone-boundary point k = (0, 0.5, −0.5) in the other. The least direct gap within one spin lies at the zone-boundary point k = (0, 0.5, 0). Here k is in the reciprocal axes of the conventional cell."]}, "run_times": {"relaxation_and_ground_state": ["The learned potential PET-OMat, first guess at the structure, which DFT may not use (24 atoms): 10 s on 4 vCPUs (AMD EPYC).", "r²SCAN+U single point, 81 runs: from 6 s (24 atoms, 24 k-points, spin-polarised, light settings) to 5.1 min (24 atoms, 378 k-points, spin-polarised) on 16 vCPUs, summing to 54 min.", "r²SCAN+U search for the lowest filling of the orbitals, 2 runs (24 atoms, 12 k-points, spin-polarised, light settings): 41 s to 3.7 min each on 4 vCPUs (Intel Xeon).", "r²SCAN+U relaxation, 8 runs (24 atoms, 144 k-points, spin-polarised): from 54 s to 3.0 min (both of those: 10 steps) on 16 vCPUs, summing to 17 min.", "r²SCAN+U single point with band energies, 2 runs (24 atoms, 144 k-points, spin-polarised): 52 s (bands at 59 k-points) and 89 s (bands at 258 k-points) on 16 vCPUs (Intel Xeon).", "Together these used 20 vCPU-hours."]}}